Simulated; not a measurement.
{"formula": "YF3", "space_group": "P6_3/m", "property": "phonon spectrum", "method": {"name": "harmonic phonons by finite displacements in r²SCAN", "program": "The DFT code for the forces and phonopy 4.13 for the interpolation, with our own scripts for the force constants and sums", "known_error": "In our tests of r²SCAN on insulators without moments, the highest optical frequency at Γ, without any longitudinal shift, was typically 1.3% from the measured one (91 crystals) and the entropy at 298 K 1.2% (62), with nine in ten within about 6 and 4%, but one soft polar mode was 30% too low."}, "notes": ["The force constants are from frozen waves at 6 distinct wavevectors, on a superlattice that is at least 11 Å across.", "The LO–TO splitting is from Born charges and ε∞ found by perturbation theory with r²SCAN.", "The optical frequencies at Γ are without the shift of the longitudinal modes.", "The sums over the modes are given whether or not the crystal survives to each temperature, and leave out anharmonicity and thermal expansion.", "An instability between the calculated wavevectors could be missed, as could a weak one to a uniform strain.", "The Debye temperature is that of a Debye spectrum with the same mean frequency, and can lie far from the usual one, which rests on the sound waves.", "The dispersion's lines are in the reciprocal axes of the conventional cell, and run from Γ up to the wave that doubles the primitive cell. A point with * is interpolated, which is least sure for the lowest branches, and can make a real mode imaginary. At ζ = 0 the longitudinal modes have their shift for that direction.", "The remaining notes are on the crystal's structure and ground state.", "The gap of a halide in r²SCAN is typically 25 to 35% too narrow, by our tests."], "values": {"has_imaginary_modes": false, "highest_frequency_cm-1": 483, "optical_frequencies_at_gamma_cm-1": [156, 208, 214, 214, 250, 250, 252, 279, 279, 287, 287, 323, 334, 334, 339, 339, 366, 377, 381, 381, 470], "highest_longitudinal_frequency_at_gamma_cm-1": 483, "frequencies_at_zone_boundary_cm-1": {"M": [48, 90, 126, 135, 151, 183, 228, 243, 244, 248, 252, 272, 303, 310, 319, 339, 350, 356, 376, 378, 390, 395, 462, 482], "L": [134, 134, 152, 152, 200, 200, 213, 213, 230, 230, 273, 273, 313, 313, 323, 323, 331, 331, 384, 384, 387, 387, 445, 445], "A": [154, 154, 154, 154, 207, 207, 226, 226, 226, 226, 280, 280, 280, 280, 303, 303, 350, 350, 390, 390, 390, 390, 444, 444]}, "dispersion_cm-1": {"(ζ, 0, 0)": {"ζ = 0": [0, 0, 0, 156, 208, 214, 214, 250, 250, 252, 279, 279, 287, 323, 334, 334, 334, 339, 366, 377, 381, 381, 470, 483], "ζ = 1/8*": [18, 28, 40, 153, 196, 209, 222, 249, 249, 252, 274, 278, 290, 312, 335, 336, 336, 346, 365, 378, 383, 383, 471, 481], "ζ = 1/4*": [34, 55, 79, 145, 182, 197, 228, 246, 247, 252, 263, 278, 292, 307, 333, 337, 340, 359, 362, 378, 387, 388, 470, 479], "ζ = 3/8*": [44, 78, 113, 134, 167, 186, 229, 244, 245, 252, 253, 274, 297, 309, 325, 338, 346, 359, 371, 377, 390, 393, 465, 481], "ζ = 1/2": [48, 90, 126, 135, 151, 183, 228, 243, 244, 248, 252, 272, 303, 310, 319, 339, 350, 356, 376, 378, 390, 395, 462, 482]}, "(ζ, ζ, 0)": {"ζ = 0": [0, 0, 0, 156, 208, 214, 214, 250, 250, 252, 279, 279, 287, 323, 334, 334, 334, 339, 366, 377, 381, 381, 470, 483], "ζ = 1/6*": [46, 63, 86, 142, 178, 192, 230, 245, 248, 251, 265, 272, 292, 305, 333, 338, 342, 361, 362, 378, 387, 393, 472, 475], "ζ = 1/4*": [70, 89, 113, 126, 154, 187, 234, 241, 247, 250, 255, 266, 291, 310, 325, 341, 347, 357, 374, 381, 387, 406, 466, 472], "ζ = 1/3*": [86, 109, 109, 129, 129, 190, 240, 243, 243, 249, 249, 262, 293, 316, 316, 342, 352, 352, 381, 381, 386, 414, 465, 465], "ζ = 1/2": [48, 90, 126, 135, 151, 183, 228, 243, 244, 248, 252, 272, 303, 310, 319, 339, 350, 356, 376, 378, 390, 395, 462, 482]}, "(0, 0, ζ)": {"ζ = 0": [0, 0, 0, 156, 208, 214, 214, 250, 250, 279, 279, 287, 287, 323, 334, 334, 339, 339, 366, 377, 381, 381, 470, 481], "ζ = 1/8*": [40, 40, 73, 172, 211, 211, 215, 247, 247, 277, 277, 282, 282, 313, 313, 321, 359, 359, 361, 374, 383, 383, 467, 477], "ζ = 1/4": [80, 80, 138, 196, 202, 202, 235, 235, 244, 264, 264, 274, 274, 295, 295, 316, 352, 367, 375, 375, 386, 386, 459, 467], "ζ = 3/8*": [118, 118, 185, 185, 185, 207, 223, 223, 242, 242, 276, 276, 282, 286, 286, 310, 346, 359, 385, 385, 389, 389, 448, 453], "ζ = 1/2": [154, 154, 154, 154, 207, 207, 226, 226, 226, 226, 280, 280, 280, 280, 303, 303, 350, 350, 390, 390, 390, 390, 444, 444]}}, "density_of_states": {"bin_width_cm-1": 25, "percent_of_modes": [0, 1, 2, 2, 3, 5, 5, 6, 6, 9, 7, 10, 9, 8, 5, 13, 1, 2, 5, 1]}, "mean_frequency_cm-1": 281, "mean_frequency_by_element_cm-1": {"Y": 201, "F": 307}, "debye_temperature_of_the_mean_frequency_K": 538, "widest_gap_cm-1": 30, "branch_groups": [{"branches": 22, "range_cm-1": [0, 414], "kinetic_energy_percent": {"F": 74, "Y": 26}}, {"branches": 2, "range_cm-1": [444, 483], "kinetic_energy_percent": {"F": 89, "Y": 11}}], "zero_point_energy_meV_per_atom": 52.2, "vibrational_free_energy_meV_per_atom": {"50 K": 52, "100 K": 51, "200 K": 41, "298 K": 23, "600 K": -72, "1000 K": -255}, "vibrational_entropy_J_per_K_mol_atoms": {"50 K": 1.0, "100 K": 4.5, "200 K": 13.8, "298 K": 21.6, "600 K": 37.5, "1000 K": 49.9}, "isochoric_heat_capacity_J_per_K_mol_atoms": {"50 K": 2.3, "100 K": 8.7, "200 K": 17.7, "298 K": 21.2, "600 K": 23.9, "1000 K": 24.6}, "isochoric_specific_heat_at_298_K_J_per_g_K": 0.581, "mean_on_site_force_constant_N_per_m": {"Y": 260, "F": 115}, "rms_displacement_along_one_axis_at_298_K_Å": {"Y": 0.072, "F": 0.09}, "rms_displacement_along_one_axis_at_0_K_Å": {"Y": 0.035, "F": 0.058}, "rms_displacement_by_axis_at_298_K_Å": {"Y": {"c": 0.062, "perpendicular to c": 0.076}, "F": {"c": 0.086, "perpendicular to c": 0.092}}}, "measured": ["Measured on YF3 (orthorhombic, Pnma): heat capacity 22.759 cal/(mol K) (298 K).", "Measured on YF3 (Pnma): heat capacity 95.2 J/(mol K), or 23.8 J/(K·mol of atoms).", "Measured on YF3 (Pnma): highest zone-centre phonon 514 cm⁻¹ (295 K, polarized Raman).", "Measured on YF3 (Pnma): standard entropy 88.72 J/(mol K) (298.15 K, calorimetric value).", "Measured on YF3 (Pnma): standard entropy 88.7 J/(mol K), or 22.2 J/(K·mol of atoms) (298 K).", "Measured on YF3 (Pnma): standard entropy 88.7 J/(mol K) (298 K)."], "structure": {"cell": {"a": 5.872, "c": 3.576}, "sites": [["Y", "2c", "1/3", "2/3", 0.25], ["F", "6h", 0.4053, 0.0855, 0.25]], "relaxed_in": "r²SCAN", "starting_structure": "a calculated one from the Open Quantum Materials Database"}, "ground_state": {"method": "r²SCAN", "program": "dft", "energy_above_hull_meV_per_atom": 18, "magnetic_order": "none"}, "notes_on_the_results": {"notes": ["The zone's boundary is listed only where a wave doubles the cell. The softest mode there has 65% of its kinetic energy on Y and 35% on F, and moves the atoms mostly perpendicular to c.", "The remaining notes are on the crystal's structure and ground state.", "The crystal lies 18 meV per atom above another structure of this formula, a measured one (COD 4124705) in space group Pnma."]}, "run_times": {"this_property": ["r²SCAN single point, 23 runs: from 7 s (8 atoms, 128 k-points) to 25 s (16 atoms, 64 k-points) on 4 vCPUs (AMD EPYC), summing to 7.6 min.", "r²SCAN single point, 8 runs (32 atoms, 32 k-points): 12 to 17 s each on 16 vCPUs (AMD EPYC), summing to 2.0 min.", "r²SCAN DFPT permittivity and Born charges with their ground state (8 atoms, 112 k-points, further k-points of its own for the field's response): 10 s on 4 vCPUs (AMD EPYC).", "phonopy, phonon spectrum and thermal properties from given force constants (8 atoms): 3 s on 4 vCPUs (AMD EPYC).", "phonopy, phonon density of states from given force constants (8 atoms): 2 s on 4 vCPUs (AMD EPYC).", "phonopy, phonon dispersion from given force constants (8 atoms): 2 s on 4 vCPUs (AMD EPYC).", "Together these used 64 vCPU-minutes."]}}